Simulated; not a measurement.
{"formula": "Sr3SnAs4", "space_group": "Pnma", "property": "point defect", "of": {"defect": "P on As's site", "site": ["As", "4c", 0.1849, 0.25, 0.7879]}, "method": {"name": "HSE06 supercell at one k-point, with the atoms held where r²SCAN+rVV10 left them after a search in PBEsol, and corrected for its size", "program": "VASP 6.6.1, with our DFT code for the band gap and the permittivities, and pydefect 0.10.1 for the correction"}, "notes": ["Charges from +2 to −2 were calculated, in a supercell of 64 atoms whose images lie 13.1 Å apart. There, at one mean-value k-point, away from Γ, VASP relaxed 18 defect structures with PBEsol, and then, with r²SCAN+rVV10, the best at each charge that the defect held. A relaxation stops, often at its first step in the second functional, once it is predicted to gain under 4 meV more in the first or 8 meV in the second, and that gain is counted. One that runs out of steps may have up to 50 meV left. The size correction (after Kumagai and Oba) uses a static permittivity of 19 to 29 by axis. Of three sites it is on the one that is lowest at a charge of 0, by 0.15 and 0.23 eV in PBEsol. Its other charges were started only there, and on another site its levels may differ.", "VASP then ran HSE06 on one of the defect's structures and on the perfect cell, with the atoms held. Those are the states that were stable in r²SCAN or might become so, and the hybrid hasn't tested any other charge. The valence-band top is the perfect cell's highest level, moved by r²SCAN's step from its k-point to the true top, and the gap of 1.1 eV is HSE06's by our DFT code. These values leave out spin–orbit coupling, which hardly changes the ground state's gap.", "An electron that might trap itself beside it wasn't sought. Only the nearest neighbours are listed, so longer bonds may be left out."], "caution": "The crystal's structure or ground state is in some doubt; see the notes after the results.", "structure": {"cell": {"a": 8.546, "b": 10.811, "c": 9.982}, "sites": [["Sr", "4c", 0.156, 0.25, 0.0903], ["Sr", "8d", 0.0514, 0.5536, 0.3102], ["Sn", "4c", 0.265, 0.25, 0.5425], ["As", "4c", 0.0205, 0.25, 0.3897], ["As", "4c", 0.1849, 0.25, 0.7879], ["As", "8d", 0.1304, 0.5327, 0.9603]], "relaxed_in": "r²SCAN+rVV10", "starting_structure": "a calculated one from the Alexandria database"}, "values": {"host_band_gap_eV": 1.15, "stable_charges": [0], "transition_levels": []}, "ground_state": {"method": "r²SCAN+rVV10", "program": "our DFT code", "energy_above_hull_meV_per_atom": 83, "magnetic_order": "none"}, "notes_on_the_results": {"notes": ["The defect is neutral at every Fermi level, with no level found in the gap. No positive state was found to be stable in the gap. No negative state was found to be stable in the gap.", "Counting from the valence-band top, the study from r²SCAN+rVV10's energies, in the same gap, has no level in the gap.", "At a charge of 0, it has 1 Sn at 2.46 Å and 3 Sr at 3.00 to 3.06 Å, where As had 1 Sn at 2.54 Å and 3 Sr at 3.03 to 3.09 Å.", "The remaining notes are on the crystal's structure and ground state.", "At its size, the gap in r²SCAN+rVV10 is typically 20 to 40% too narrow, by our tests, and can be under half the real one."], "on_the_method": {"known_error": "This sort of defect wasn't checked systematically, but donors' levels deeper than 0.1 eV were 0.3 eV from measured ones on average, and anion vacancies' 0.5 eV."}}, "run_times": {"this_property": ["Our DFT code, r²SCAN single point, 2 runs (32 atoms): 9 s (54 k-points) and 12 s (3×3×3 k-mesh) on 16 vCPUs (AMD EPYC).", "Our DFT code, r²SCAN single point with band energies, 4 runs (32 atoms, 36 k-points): from 17 s (bands at 4 k-points) to 43 s (bands at 22 k-points) on 16 vCPUs, summing to 2.0 min.", "Our DFT code, HSE06 single point with band energies (32 atoms, 8 k-points, bands at 5 k-points): 3.9 min on 32 vCPUs (AMD EPYC).", "Our DFT code, r²SCAN DFPT Γ-point phonons, permittivity and Born charges with their ground state (32 atoms, 36 k-points, 288-point k-mesh for the density and further k-points of its own for the field's response): 19 min on 32 vCPUs (Intel Xeon).", "pydefect, finite-size charge corrections, 14 runs: 1 to 3 s each on 4 vCPUs, summing to 27 s.", "Its runs, timed or not, include those on the perfect crystal, and the semilocal search for the defect's structures."]}}